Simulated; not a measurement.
{"formula": "Zn2FeWO6", "space_group": "P1", "property": "magnetic ground state among collinear orders", "method": {"name": "r²SCAN+U (U = 2.5 eV on Fe and 3 eV on W)", "program": "dft", "known_error": "On oxides and halides with a U in our tests, it told rightly whether a magnet has a net moment or is an antiferromagnet in 158 of 184, missed measured ordered moments by 0.3 μB on average, and gave an order to 10 of 11 that really have none. Its competing phases and elements may have used one too. Put on one zero, their energies agreed within 0.13 meV per atom in nine of ten, but about one magnetic run in fifty ended in another state."}, "notes": ["The moments are spins alone, and a site's is that within a sphere whose radius is about 0.4 of its atom's shortest bond.", "A label such as O2 counts that element's sites, in the structure's order.", "The values with spin–orbit coupling rest on a further run, with no atom moved and the spins started along c. All the others leave it out.", "In our tests on oxides, the gap in r²SCAN with a U missed measured ones by 0.5 eV on average, and was about as often too wide as too narrow."], "caution": "Some of these results are doubtful; see the notes after them.", "values": {"magnetic_order": "antiferromagnetic", "kind_of_order_is_decided_in_this_method": true, "net_moment_μB_per_formula_unit": 0.0, "site_moments_μB": {"Fe": [3.41, -3.41], "O2": [0.04, -0.04]}, "with_spin_orbit": {"sizes_of_spin_moments_μB": {"Fe": 3.4}}, "without_it_on_the_same_k_points": {"sizes_of_spin_moments_μB": {"Fe": 3.41}}, "list_of_orders": [{"order": "the ground state's order (spins opposed in none of the Fe–Fe pairs at 5.17 Å, none at 5.20 Å and all at 5.51 Å)", "energy_meV_per_magnetic_atom": -3.8}, {"order": "spins opposed in all of the Fe–Fe pairs at 5.17 Å, all at 5.20 Å and none at 5.51 Å", "energy_meV_per_magnetic_atom": -3.2}, {"order": "spins opposed in none of the Fe–Fe pairs at 5.17 Å, all at 5.20 Å and none at 5.51 Å", "energy_meV_per_magnetic_atom": -2.9}, {"order": "spins opposed in all of the Fe–Fe pairs at 5.17 Å, none at 5.20 Å and all at 5.51 Å", "energy_meV_per_magnetic_atom": -2.7}, {"order": "parallel spins", "energy_meV_per_magnetic_atom": 0}]}, "structure": {"cell": {"a": 5.173, "b": 5.198, "c": 5.505, "alpha": 91.32, "beta": 117.14, "gamma": 119.27}, "sites": [["Zn", "1a", 0, 0, 0], ["Zn", "1a", 0.0673, 0.534, 0.6097], ["Fe", "1a", 0.485, 0.2409, 0.736], ["W", "1a", 0.4946, 0.748, 0.2449], ["O", "1a", 0.0117, 0.6405, 0.9567], ["O", "1a", 0.3155, 0.3617, 0.9542], ["O", "1a", 0.3262, 0.4987, 0.4425], ["O", "1a", 0.5921, 0.9462, 0.965], ["O", "1a", 0.6052, 0.113, 0.4529], ["O", "1a", 0.9393, 0.8259, 0.4436]], "relaxed_in": "r²SCAN+U (U = 2.5 eV on Fe and 3 eV on W)", "starting_structure": "a calculated one from the Alexandria database"}, "ground_state": {"method": "r²SCAN+U", "program": "dft", "energy_above_hull_meV_per_atom": 64}, "notes_on_the_results": {"notes": ["By their coarse meshes of k-points, the list's energies can be several meV off.", "Spins are parallel out to 5.24 Å, and opposed in all of the Fe–Fe pairs at 5.51 Å and in all at 5.52 Å. The spins form alternating (001) layers, 4.6 Å apart.", "This is the lowest state found from nine collinear starts. The list's distances and energies, per Fe, are from rougher runs with fewer k-points, on the structure relaxed from parallel spins. With the two compared states relaxed and with the full k-points, this state lies 3.8 meV per Fe below parallel spins. The list leaves out further states, from −2.5 up.", "The electrons with a U may settle in several states, and this is the lowest that a search found in this cell."]}}